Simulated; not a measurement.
{"formula": "MgMoO4", "space_group": "P2/c", "property": "relaxed structure and ground state", "method": {"name": "RPBE", "program": "dft", "in_general": "The crystal is relaxed with density functional theory in a plane-wave PAW code, using RPBE, a GGA functional, with spin. DFT starts from a learned potential's guess (PET-MAD or PET-OMat) where that lies near the starting structure, and from the starting structure too where the guess goes far. A few collinear magnetic orders are tried wherever a moment survives, and the relaxation keeps the starting symmetry unless such an order lowers it. All this is at 0 K, for perfectly ordered crystals, without zero-point energy, spin–orbit coupling, a Hubbard U or long-range dispersion forces.", "caveats": ["This is the dense wolframite form. The usual form is in C2/m, and is calculated apart."]}, "structure": {"cell": {"a": 4.792, "b": 5.866, "c": 4.968, "beta": 90.23}, "sites": [["Mg", "2e", 0, 0.1829, 0.25], ["Mo", "2f", 0.5, 0.6883, 0.25], ["O", "4g", 0.2464, 0.1266, 0.5986], ["O", "4g", 0.286, 0.3926, 0.0557]], "relaxed_in": "RPBE", "starting_structure": "a calculated one from the Materials Cloud three-dimensional crystals database, as copied in the data set Massive Atomic Diversity", "before_relaxation": {"space_group": "P2/c", "cell": {"a": 4.697, "b": 5.69, "c": 4.884, "beta": 90.06}, "sites": [["Mg", "2e", 0, 0.1768, 0.25], ["Mo", "2f", 0.5, 0.6878, 0.25], ["O", "4g", 0.2428, 0.1214, 0.599], ["O", "4g", 0.2844, 0.3942, 0.0609]]}}, "values": {"volume_Å3_per_atom": 11.64, "density_g_per_cm3": 4.38, "formation_energy_eV_per_atom": -2.12, "band_gap_eV": 2.52, "least_direct_gap_eV": 2.54, "magnetic_order": "none"}, "notes_on_the_results": {"notes": ["Relaxed MgMoO₄: space group P2/c, 12 atoms in the primitive cell, 11.64 Å³ per atom, 4.38 g/cm³", "Neighbours: Mg has 6 O (2 at 2.08, 2 at 2.12 and 2 at 2.29 Å) [MgO₆ octahedron, uneven bonds, angles 75 to 108°]. Mo has 6 O (2 at 1.79, 2 at 1.90 and 2 at 2.23 Å) [MoO₆ octahedron, uneven bonds, angles 73 to 105°]. O1 has 1 Mo at 1.79 Å and 2 Mg at 2.12 and 2.29 Å. O2 has 2 Mo at 1.90 and 2.23 Å and 1 Mg at 2.08 Å. The shortest Mg–Mg distance is 3.28 Å, Mo–Mo 3.32 Å and Mg–Mo 3.53 Å.", "Formation energy: −2.120 eV per atom, from hcp Mg (space group P6_3/mmc), bcc Mo (space group Im-3m) and O₂ molecules.", "Magnetism: no moments survive from a start with parallel spins.", "Band gap (RPBE): 2.52 eV, indirect, from the zone-boundary point k = (0.5, 0, 0) to the zone-boundary point k = (0, 0.5, 0). The least direct gap is 2.54 eV, at the zone-boundary point k = (0, 0.5, 0). Here k is in the reciprocal axes of the conventional cell."]}, "run_times": {"this_calculation": ["RPBE single point, 2 runs (12 atoms): 15 s (256 k-points) and 21 s (72 k-points, spin-polarised) on 4 vCPUs (Intel Xeon).", "RPBE relaxation (12 atoms, 72 k-points, 8 steps): 20 s on 4 vCPUs (Intel Xeon).", "RPBE single point with band energies, 2 runs (12 atoms, 72 k-points): 9 s (bands at 39 k-points) and 15 s (bands at 147 k-points) on 4 vCPUs (Intel Xeon).", "Together these used 5.3 vCPU-minutes."]}}